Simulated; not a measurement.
{"formula": "SbCl5", "space_group": "P6_3/mmc", "property": "relaxed structure and formation energy", "method": {"name": "r²SCAN+rVV10", "program": "dft", "known_error": "On crystals of molecules or chains in our tests, it missed measured formation enthalpies by 0.07 eV per atom and volumes by 3% on average. Its competing phases and elements may have used any of our builds. Put on one zero, their energies agreed within 0.13 meV per atom in nine of ten, but about one magnetic run in fifty ended in another state."}, "notes": ["A learned potential took the relaxation's first steps, and DFT finished it. No distortion of lower symmetry was looked for, except any that an order of spins or orbitals brings, so the crystal may be unstable against one.", "The values with spin–orbit coupling rest on a further run, with no atom moved. All the others leave it out.", "The hull is built from a list of measured and predicted phases of these elements, in the same method. Most of those were relaxed by a learned potential and then loosely by DFT, which in a few left the potential's cell as it was.", "The cohesive energy is relative to free atoms, and not to free molecules.", "A label such as Cl1 counts that element's sites, in the structure's order.", "The formation energy is relative to rhombohedral Sb and Cl₂ molecules.", "A real form can lie above another if it is made at high pressure or temperature. DFT can also misrank two forms, as r²SCAN puts rutile above anatase, and hcp Co above bcc."], "caution": "Some of these results are doubtful; see the notes after them.", "values": {"formation_energy_eV_per_atom": -0.877, "energy_above_hull_meV_per_atom": 30, "cohesive_energy_eV_per_atom": 2.44, "band_gap_eV": 1.94, "gap_is_direct": true, "least_direct_gap_eV": 1.94, "density_g_per_cm3": 2.7, "volume_Å3_per_atom": 30.64, "magnetic_order": "none", "formation_energy_with_spin_orbit_eV_per_atom": -0.873, "band_gap_with_spin_orbit_eV": 1.92, "least_direct_gap_with_spin_orbit_eV": 1.92, "dimensions_of_bonding": 0, "is_polar": false, "nearest_neighbours_Å": {"Sb–Cl": 2.31}, "neighbours": {"Sb": "5 Cl (3 at 2.31 and 2 at 2.36 Å) [SbCl₅ trigonal bipyramid]", "Cl1": "1 Sb at 2.36 Å", "Cl2": "1 Sb at 2.31 Å"}, "lowest_mixture_of_other_formulas": [{"formula": "SbCl11", "space_group": "P-1", "share_of_atoms": 0.5, "formation_energy_eV_per_atom": -0.516, "structure_is_from": "Alexandria"}, {"formula": "SbCl3", "space_group": "Pnma", "share_of_atoms": 0.5, "formation_energy_eV_per_atom": -1.099, "structure_is_from": "the Materials Project"}], "energy_above_that_mixture_meV_per_atom": -70}, "measured": ["Measured at an unlisted temperature: a = 7.414 Å and c = 7.940 Å (Haupt and Seppelt, Zeitschrift für anorganische und allgemeine Chemie 628, 729, 2002; COD 1535166). The relaxed volume is 2.7% smaller. In the measured cell, the relaxed fractional coordinates put every atom within 0.06 Å of its measured place.", "The measured melting point is 276 K (quoted by Wikipedia).", "Measured: volume 31.50 Å³/atom (diffraction).", "Measured: volume 32.43 Å³/atom (diffraction)."], "structure": {"cell": {"a": 7.339, "c": 7.882}, "sites": [["Sb", "2c", "1/3", "2/3", 0.25], ["Cl", "4f", "1/3", "2/3", 0.5492], ["Cl", "6h", 0.152, 0.304, 0.25]], "relaxed_in": "r²SCAN+rVV10", "before_relaxation": {"source": "a measured one from the Crystallography Open Database", "space_group": "P6_3/mmc", "cell": {"a": 7.414, "c": 7.94}, "sites": [["Sb", "2c", "1/3", "2/3", 0.25], ["Cl", "4f", "1/3", "2/3", 0.5439], ["Cl", "6h", 0.1565, 0.313, 0.25]]}}, "notes_on_the_results": {"notes": ["The strongest bonds, judged by their lengths, form separate SbCl₅ groups, and the shortest contact between those is Cl–Cl at 3.17 Å.", "The crystal lies 30 meV per atom above another structure of this formula, a measured one (COD 1535165) in space group P2_1/c, made of separate Sb₂Cl₁₀ molecules. That structure has a formation energy of −0.907 eV per atom and 27.0 Å³ per atom, and is listed with 48 atoms in its primitive cell. On its own mesh of k-points, that structure's gap is 2.0 eV in r²SCAN+rVV10.", "The relaxed crystal is itself among the listed phases, one from the Materials Project, and the Materials Project or the COD lists a sample in its space group.", "No moments survive from a start with parallel spins.", "The band gap is direct, at Γ.", "In our tests on crystals of molecules, so narrow a gap in r²SCAN+rVV10 was typically 25 to 40% narrower than HSE06's, which may itself be too narrow."]}, "run_times": {"relaxation_and_ground_state": ["r²SCAN+rVV10 single point, 2 runs (12 atoms, 3×3×3 k-mesh): 12 s and 15 s (spin-polarised) on 4 vCPUs (Intel Xeon).", "r²SCAN+rVV10 relaxation (12 atoms, 3×3×3 k-mesh, 6 steps): 18 s on 4 vCPUs (Intel Xeon).", "r²SCAN+rVV10 relaxation (12 atoms, 5×5×5 k-mesh, 2 steps): 8 s on 16 vCPUs (Intel Xeon).", "r²SCAN+rVV10 single point with band energies, 2 runs (12 atoms, 3×3×3 k-mesh): 10 s (bands at 3 k-points) and 20 s (bands at 28 k-points) on 4 vCPUs (Intel Xeon).", "r²SCAN+rVV10+SOC single point with band energies (12 atoms, 3×3×3 k-mesh, bands at 7 k-points): 6 s on 16 vCPUs (AMD EPYC).", "Together these used 8.7 vCPU-minutes."]}}